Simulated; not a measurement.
{"material": "Hg₀.₅Zn₀.₅S/Ge on GaAs(110)", "family": "junctions between semiconductors of different families", "design": {"substrate": "GaAs", "face": "110", "first": "Hg0.5Zn0.5S", "second": "Ge"}, "junction": "Hg₀.₅Zn₀.₅S/Ge on GaAs(110)", "substrate": "GaAs", "face": "110", "method": "VASP. Each layer is strained to the substrate's lattice and relaxed in r²SCAN+rVV10. Its band edges are HSE06's, plus the shift that spin–orbit coupling gives the valence edge in r²SCAN. A superlattice of the two, relaxed in r²SCAN, lines them up. An alloy's conduction edge is the centre of its lowest unfolded valley. Its valence edge comes from the centre of its cell's three top levels, split again by the standard three-band formula, with its parents' calculated splitting under this strain and the cell's own strength of spin–orbit coupling.", "check_against_measurements": {"summary": "Against 14 measured junctions between families, the barrier for holes missed by 0.38 eV on average and by up to 0.75. Ten have germanium or its tin alloy as one side, six of them from one laboratory, and all ten steps came out too large in size. Only two join a III–V to a II–VI, and both came out about 0.2 eV too small. The other two, with silicon and copper chloride, came out 0.6 eV too small, and silicon-rich layers were left out of these rules after that was seen. Ten were measured on (001), where the offset depends on the interface's make-up, and all were calculated on (110). Barriers for electrons missed by 0.34 on average, their changes were no better than predicting none, and the gaps weren't scored.", "properties": {"barrier for holes": {"bar": "missed, with values 0.38 eV off on average against a bar of 0.34, though its error in a change is 0.17 where predicting no change has 0.49", "least_change_taken_as_resolved": "0.65 eV"}}, "failed": {"barrier for electrons": "an error in a change of 0.34 eV, against a bar of 0.17 and 0.33 for predicting no change"}}, "limits": "The atoms are at rest and the interfaces abrupt. Each layer is taken as coherent and uniform, whether or not it could be grown so. This method's gaps are mostly too small, by up to about 0.3 eV in cubic III–V compounds, 0.5 in cubic II–VI ones and 0.9 in ZnO, so it can close a narrow gap that is really open. Real interfaces between families mix and dope each other, which is left out. Against the centre of the top levels in cells of 256 atoms, in r²SCAN without spin–orbit coupling, an alloy's valence edge was mostly within 0.04 eV, but up to 0.12 too low in alloys of very unlike anions, whose highest, partly localised level lay up to 0.18 above it. The small cell also mixes the valleys, so the conduction edge can lie 0.3 eV above the cell's lowest level, and is then uncertain by about 0.1.", "definition": "A barrier is the step in energy that a carrier meets in passing from the first layer into the second, as the mean of the superlattice's two interfaces. For electrons it is the second layer's conduction edge less the first's, and for holes the first layer's valence edge less the second's.", "barriers_eV": {"HSE06": {"electrons": 0.628, "holes": -1.413}, "HSE06 with spin–orbit coupling": {"electrons": 0.628, "holes": -1.49}}, "alignment_as_calculated": "of type II, with electrons in the first layer and holes in the second, whose edges lie 0.08 eV apart (within the method's error of touching), though its smaller barrier is near enough to zero for the method's error to change the type", "first_layer": {"material": "Hg0.5Zn0.5S", "cell": "one special quasirandom structure of 32 atoms", "unstrained_a_by_Vegards_law_A": 5.64, "mean_strain_in_plane_percent": 0.2, "strain_along_growth_axis_percent": -0.59, "mean_tensile_stress_in_plane_GPa": 0.4, "mean_bond_lengths_A": {"Hg–S": 2.55, "Zn–S": 2.343}, "band_gap_eV": {"HSE06": 1.592, "HSE06 with spin–orbit coupling": 1.574}, "HSE06_valleys_above_conduction_edge_eV": {"Γ": [0.0], "L": [1.58, 1.61, 1.65, 1.64], "X": [2.54, 2.54, 2.47], "Δ": [2.6, 2.6, 2.47]}, "splitting_of_top_two_valence_bands_from_its_parents_under_this_strain_eV": 0.01, "small_cells_own_highest_level_above_the_valence_edge_eV": 0.052, "structure_before_relaxing": {"cell_A": [[7.992, 0.0, 0.0], [0.0, 11.302, 0.0], [0.0, 0.0, 7.967]], "symbols": ["Hg", "S", "Hg", "S", "Zn", "S", "Hg", "S", "Hg", "S", "Hg", "S", "Hg", "S", "Zn", "S", "Zn", "S", "Hg", "S", "Zn", "S", "Zn", "S", "Hg", "S", "Zn", "S", "Zn", "S", "Zn", "S"], "positions_A": [[0.0, 0.0, 0.996], [0.0, 1.413, 2.988], [1.998, 2.826, 2.988], [1.998, 4.238, 0.996], [0.0, 0.0, 4.979], [0.0, 1.413, 6.971], [1.998, 2.826, 6.971], [1.998, 4.238, 4.979], [0.0, 5.651, 0.996], [0.0, 7.064, 2.988], [1.998, 8.476, 2.988], [1.998, 9.889, 0.996], [0.0, 5.651, 4.979], [0.0, 7.064, 6.971], [1.998, 8.476, 6.971], [1.998, 9.889, 4.979], [3.996, 0.0, 0.996], [3.996, 1.413, 2.988], [5.994, 2.826, 2.988], [5.994, 4.238, 0.996], [3.996, 0.0, 4.979], [3.996, 1.413, 6.971], [5.994, 2.826, 6.971], [5.994, 4.238, 4.979], [3.996, 5.651, 0.996], [3.996, 7.064, 2.988], [5.994, 8.476, 2.988], [5.994, 9.889, 0.996], [3.996, 5.651, 4.979], [3.996, 7.064, 6.971], [5.994, 8.476, 6.971], [5.994, 9.889, 4.979]]}, "structure_after_relaxing": {"cell_A": [[7.992, 0.0, 0.0], [0.0, 11.302, 0.0], [0.0, 0.0, 7.929]], "symbols": ["Hg", "S", "Hg", "S", "Zn", "S", "Hg", "S", "Hg", "S", "Hg", "S", "Hg", "S", "Zn", "S", "Zn", "S", "Hg", "S", "Zn", "S", "Zn", "S", "Hg", "S", "Zn", "S", "Zn", "S", "Zn", "S"], "positions_A": [[-0.066, -0.092, 0.938], [0.0, 1.258, 3.098], [2.069, 2.736, 3.033], [1.998, 4.246, 0.994], [-0.043, -0.074, 4.989], [-0.133, 1.406, 6.791], [2.065, 2.69, 6.907], [2.131, 4.392, 4.973], [-0.061, 5.724, 0.926], [-0.124, 7.232, 2.975], [2.057, 8.549, 3.03], [2.126, 9.893, 0.857], [-0.059, 5.67, 4.998], [0.001, 7.379, 6.92], [2.03, 8.554, 6.89], [1.997, 10.046, 5.099], [4.034, -0.089, 0.948], [4.012, 1.099, 2.97], [5.947, 2.784, 3.03], [5.975, 4.095, 0.862], [4.037, -0.083, 4.992], [4.153, 1.247, 6.936], [5.956, 2.744, 6.907], [5.832, 4.243, 5.113], [4.029, 5.779, 0.928], [4.151, 7.084, 3.11], [5.966, 8.549, 3.024], [5.843, 9.74, 0.99], [4.023, 5.732, 5.003], [3.996, 7.245, 6.785], [5.965, 8.551, 6.889], [5.994, 9.898, 4.958]]}}, "second_layer": {"material": "Ge", "cell": "four atoms", "unstrained_a_by_Vegards_law_A": 5.65, "mean_strain_in_plane_percent": 0.02, "strain_along_growth_axis_percent": 0.04, "mean_tensile_stress_in_plane_GPa": -0.0, "mean_bond_lengths_A": {"Ge–Ge": 2.447}, "band_gap_eV": {"HSE06": 0.806, "HSE06 with spin–orbit coupling": 0.711}, "HSE06_valleys_above_conduction_edge_eV": {"L": [0.0, 0.0, -0.0, -0.0], "Γ": [0.08], "Δ": [0.24, 0.24, 0.24], "X": [0.44, 0.44, 0.44]}, "r2SCAN_splitting_of_top_two_valence_bands_eV": 0.002, "structure_before_relaxing": {"cell_A": [[3.996, 0.0, 0.0], [0.0, 5.651, 0.0], [0.0, 0.0, 3.995]], "symbols": ["Ge", "Ge", "Ge", "Ge"], "positions_A": [[0.0, 0.0, 0.999], [0.0, 1.413, 2.996], [1.998, 2.826, 2.996], [1.998, 4.238, 0.999]]}, "structure_after_relaxing": {"cell_A": [[3.996, 0.0, 0.0], [0.0, 5.651, 0.0], [0.0, 0.0, 3.997]], "symbols": ["Ge", "Ge", "Ge", "Ge"], "positions_A": [[0.0, 0.0, 0.999], [-0.0, 1.413, 2.998], [1.998, 2.826, 2.998], [1.998, 4.238, 0.999]]}}, "superlattice_before_relaxing": {"cell_A": [[7.992, 0.0, 0.0], [0.0, 11.302, 0.0], [0.0, 0.0, 31.845]], "symbols": ["Hg", "S", "Hg", "S", "Zn", "S", "Hg", "S", "Hg", "S", "Hg", "S", "Hg", "S", "Zn", "S", "Zn", "S", "Hg", "S", "Zn", "S", "Zn", "S", "Hg", "S", "Zn", "S", "Zn", "S", "Zn", "S", "Hg", "S", "Hg", "S", "Zn", "S", "Hg", "S", "Hg", "S", "Hg", "S", "Hg", "S", "Zn", "S", "Zn", "S", "Hg", "S", "Zn", "S", "Zn", "S", "Hg", "S", "Zn", "S", "Zn", "S", "Zn", "S", "Ge", "Ge", "Ge", "Ge", "Ge", "Ge", "Ge", "Ge", "Ge", "Ge", "Ge", "Ge", "Ge", "Ge", "Ge", "Ge", "Ge", "Ge", "Ge", "Ge", "Ge", "Ge", "Ge", "Ge", "Ge", "Ge", "Ge", "Ge", "Ge", "Ge", "Ge", "Ge", "Ge", "Ge", "Ge", "Ge", "Ge", "Ge", "Ge", "Ge", "Ge", "Ge", "Ge", "Ge", "Ge", "Ge", "Ge", "Ge", "Ge", "Ge", "Ge", "Ge", "Ge", "Ge", "Ge", "Ge", "Ge", "Ge", "Ge", "Ge", "Ge", "Ge", "Ge", "Ge"], "positions_A": [[7.926, 11.21, 0.938], [0.0, 1.258, 3.098], [2.069, 2.736, 3.033], [1.998, 4.246, 0.994], [7.948, 11.228, 4.989], [7.859, 1.406, 6.791], [2.065, 2.69, 6.907], [2.131, 4.392, 4.973], [7.931, 5.724, 0.926], [7.867, 7.232, 2.975], [2.057, 8.549, 3.03], [2.126, 9.893, 0.857], [7.933, 5.67, 4.998], [0.001, 7.379, 6.92], [2.03, 8.554, 6.89], [1.997, 10.046, 5.099], [4.034, 11.213, 0.948], [4.012, 1.099, 2.97], [5.947, 2.784, 3.03], [5.975, 4.095, 0.862], [4.037, 11.219, 4.992], [4.153, 1.247, 6.936], [5.956, 2.744, 6.907], [5.832, 4.243, 5.113], [4.029, 5.779, 0.928], [4.151, 7.084, 3.11], [5.966, 8.549, 3.024], [5.843, 9.74, 0.99], [4.023, 5.732, 5.003], [3.996, 7.245, 6.785], [5.965, 8.551, 6.889], [5.994, 9.898, 4.958], [7.926, 11.21, 8.867], [0.0, 1.258, 11.027], [2.069, 2.736, 10.962], [1.998, 4.246, 8.923], [7.948, 11.228, 12.918], [7.859, 1.406, 14.72], [2.065, 2.69, 14.836], [2.131, 4.392, 12.902], [7.931, 5.724, 8.855], [7.867, 7.232, 10.904], [2.057, 8.549, 10.959], [2.126, 9.893, 8.786], [7.933, 5.67, 12.927], [0.001, 7.379, 14.849], [2.03, 8.554, 14.819], [1.997, 10.046, 13.028], [4.034, 11.213, 8.877], [4.012, 1.099, 10.899], [5.947, 2.784, 10.959], [5.975, 4.095, 8.79], [4.037, 11.219, 12.921], [4.153, 1.247, 14.865], [5.956, 2.744, 14.836], [5.832, 4.243, 13.042], [4.029, 5.779, 8.857], [4.151, 7.084, 11.039], [5.966, 8.549, 10.953], [5.843, 9.74, 8.919], [4.023, 5.732, 12.932], [3.996, 7.245, 14.714], [5.965, 8.551, 14.818], [5.994, 9.898, 12.887], [0.0, 0.0, 16.857], [0.0, 1.413, 18.856], [1.998, 2.826, 18.856], [1.998, 4.238, 16.857], [0.0, 0.0, 20.854], [0.0, 1.413, 22.852], [1.998, 2.826, 22.852], [1.998, 4.238, 20.854], [0.0, 0.0, 24.851], [0.0, 1.413, 26.849], [1.998, 2.826, 26.849], [1.998, 4.238, 24.851], [0.0, 0.0, 28.848], [0.0, 1.413, 30.846], [1.998, 2.826, 30.846], [1.998, 4.238, 28.848], [0.0, 5.651, 16.857], [0.0, 7.064, 18.856], [1.998, 8.477, 18.856], [1.998, 9.889, 16.857], [0.0, 5.651, 20.854], [0.0, 7.064, 22.852], [1.998, 8.477, 22.852], [1.998, 9.889, 20.854], [0.0, 5.651, 24.851], [0.0, 7.064, 26.849], [1.998, 8.477, 26.849], [1.998, 9.889, 24.851], [0.0, 5.651, 28.848], [0.0, 7.064, 30.846], [1.998, 8.477, 30.846], [1.998, 9.889, 28.848], [3.996, 0.0, 16.857], [3.996, 1.413, 18.856], [5.994, 2.826, 18.856], [5.994, 4.238, 16.857], [3.996, 0.0, 20.854], [3.996, 1.413, 22.852], [5.994, 2.826, 22.852], [5.994, 4.238, 20.854], [3.996, 0.0, 24.851], [3.996, 1.413, 26.849], [5.994, 2.826, 26.849], [5.994, 4.238, 24.851], [3.996, 0.0, 28.848], [3.996, 1.413, 30.846], [5.994, 2.826, 30.846], [5.994, 4.238, 28.848], [3.996, 5.651, 16.857], [3.996, 7.064, 18.856], [5.994, 8.477, 18.856], [5.994, 9.889, 16.857], [3.996, 5.651, 20.854], [3.996, 7.064, 22.852], [5.994, 8.477, 22.852], [5.994, 9.889, 20.854], [3.996, 5.651, 24.851], [3.996, 7.064, 26.849], [5.994, 8.477, 26.849], [5.994, 9.889, 24.851], [3.996, 5.651, 28.848], [3.996, 7.064, 30.846], [5.994, 8.477, 30.846], [5.994, 9.889, 28.848]]}, "superlattice_after_relaxing": {"cell_A": [[7.992, 0.0, 0.0], [0.0, 11.302, 0.0], [0.0, 0.0, 31.845]], "symbols": ["Hg", "S", "Hg", "S", "Zn", "S", "Hg", "S", "Hg", "S", "Hg", "S", "Hg", "S", "Zn", "S", "Zn", "S", "Hg", "S", "Zn", "S", "Zn", "S", "Hg", "S", "Zn", "S", "Zn", "S", "Zn", "S", "Hg", "S", "Hg", "S", "Zn", "S", "Hg", "S", "Hg", "S", "Hg", "S", "Hg", "S", "Zn", "S", "Zn", "S", "Hg", "S", "Zn", "S", "Zn", "S", "Hg", "S", "Zn", "S", "Zn", "S", "Zn", "S", "Ge", "Ge", "Ge", "Ge", "Ge", "Ge", "Ge", "Ge", "Ge", "Ge", "Ge", "Ge", "Ge", "Ge", "Ge", "Ge", "Ge", "Ge", "Ge", "Ge", "Ge", "Ge", "Ge", "Ge", "Ge", "Ge", "Ge", "Ge", "Ge", "Ge", "Ge", "Ge", "Ge", "Ge", "Ge", "Ge", "Ge", "Ge", "Ge", "Ge", "Ge", "Ge", "Ge", "Ge", "Ge", "Ge", "Ge", "Ge", "Ge", "Ge", "Ge", "Ge", "Ge", "Ge", "Ge", "Ge", "Ge", "Ge", "Ge", "Ge", "Ge", "Ge", "Ge", "Ge"], "positions_A": [[7.912, 11.396, 0.794], [0.003, 0.985, 3.209], [2.05, 2.458, 3.018], [2.004, 4.02, 0.982], [7.952, 10.963, 5.09], [7.854, 1.163, 6.869], [2.05, 2.476, 6.882], [2.128, 4.152, 4.941], [7.973, 5.7, 0.746], [7.852, 6.974, 3.015], [2.034, 8.253, 3.058], [2.092, 9.766, 0.912], [7.927, 5.43, 5.034], [-0.002, 7.129, 6.968], [2.028, 8.305, 6.916], [1.998, 9.784, 5.126], [4.024, 11.134, 0.954], [4.007, 0.851, 3.065], [5.966, 2.492, 3.069], [5.992, 3.991, 0.985], [4.03, 10.965, 5.072], [4.139, 1.021, 6.985], [5.951, 2.507, 6.928], [5.828, 3.999, 5.134], [4.01, 5.765, 0.827], [4.148, 6.849, 3.179], [5.965, 8.295, 3.07], [5.887, 9.651, 1.054], [4.024, 5.492, 5.057], [3.992, 6.988, 6.854], [5.96, 8.299, 6.918], [5.989, 9.654, 5.001], [7.923, 10.991, 8.96], [-0.003, 1.022, 11.128], [2.078, 2.479, 10.963], [1.981, 3.996, 8.932], [7.954, 10.976, 13.009], [7.875, 1.209, 14.82], [2.014, 2.817, 15.108], [2.146, 4.163, 12.855], [7.928, 5.493, 8.914], [7.86, 7.003, 10.965], [2.046, 8.318, 10.956], [2.115, 9.661, 8.803], [7.958, 5.403, 12.951], [-0.005, 7.089, 14.966], [2.019, 8.41, 14.952], [1.994, 9.774, 13.057], [4.028, 10.966, 8.904], [4.01, 0.843, 10.928], [5.938, 2.534, 10.939], [5.964, 3.872, 8.807], [4.027, 10.967, 12.947], [4.094, 1.174, 14.8], [5.964, 2.652, 14.916], [5.841, 4.013, 13.011], [3.999, 5.536, 8.945], [4.148, 6.871, 11.113], [5.963, 8.32, 10.95], [5.845, 9.508, 8.936], [4.027, 5.487, 12.98], [3.994, 6.994, 14.851], [5.967, 8.424, 14.888], [5.993, 9.652, 12.888], [-0.028, 0.06, 16.857], [-0.015, 1.638, 18.763], [1.991, 3.046, 18.891], [1.985, 4.493, 16.941], [0.004, 0.23, 20.78], [0.005, 1.638, 22.785], [2.004, 3.044, 22.874], [1.998, 4.447, 20.884], [0.006, 0.226, 24.777], [0.008, 1.653, 26.757], [2.004, 3.063, 26.853], [2.005, 4.477, 24.852], [0.009, 0.242, 28.734], [0.008, 1.642, 30.704], [2.073, 2.924, 30.81], [2.018, 4.465, 28.873], [-0.068, 5.804, 16.906], [-0.016, 7.306, 18.845], [1.992, 8.712, 18.841], [1.998, 9.981, 16.766], [0.002, 5.862, 20.821], [0.005, 7.302, 22.799], [2.006, 8.71, 22.833], [2.0, 10.114, 20.837], [0.006, 5.883, 24.783], [0.01, 7.279, 26.778], [2.004, 8.699, 26.827], [2.005, 10.12, 24.832], [0.011, 5.877, 28.77], [0.015, 7.318, 30.72], [2.028, 8.674, 30.743], [2.019, 10.163, 28.799], [4.01, 0.066, 16.864], [4.003, 1.651, 18.768], [5.994, 3.076, 18.832], [5.993, 4.294, 16.715], [3.991, 0.235, 20.787], [3.999, 1.631, 22.807], [5.996, 3.044, 22.839], [5.994, 4.456, 20.845], [4.006, 0.227, 24.815], [4.007, 1.66, 26.802], [6.006, 3.067, 26.842], [6.002, 4.47, 24.83], [4.004, 0.278, 28.809], [4.015, 1.435, 30.957], [5.944, 2.929, 30.793], [5.991, 4.476, 28.863], [4.049, 5.788, 16.873], [4.002, 7.308, 18.811], [5.99, 8.721, 18.87], [5.98, 9.936, 16.769], [3.993, 5.862, 20.794], [4.0, 7.294, 22.782], [5.995, 8.711, 22.842], [5.992, 10.132, 20.852], [4.006, 5.882, 24.773], [4.006, 7.299, 26.756], [6.008, 8.699, 26.86], [6.003, 10.113, 24.852], [4.002, 5.88, 28.728], [4.0, 7.269, 30.701], [5.982, 8.658, 30.795], [5.99, 10.164, 28.843]]}, "run_times": ["r²SCAN+rVV10 relaxation of a strained layer in VASP, 2 runs (4 to 32 atoms): 121 to 2,337 s each on 16 vCPUs (AMD EPYC).", "r²SCAN and HSE06 levels of a strained layer in VASP, 2 runs (4 to 32 atoms): 413 to 1,295 s each on 16 vCPUs (AMD EPYC).", "r²SCAN levels of a strained layer, without and with spin–orbit coupling, in VASP, 2 runs (4 to 32 atoms): 45 to 445 s each on 16 vCPUs (AMD EPYC).", "r²SCAN relaxation of the superlattice in VASP, 2 runs (128 atoms): 2,445 to 4,355 s each on 60 vCPUs (AMD EPYC, Intel Xeon)."]}